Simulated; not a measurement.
{"formula": "Cs2Li2TeSe", "space_group": "P4mm", "property": "refractive index and optical absorption", "method": {"name": "r²SCAN+rVV10 by independent particles, moved to HSE06's gap, without excitons, local fields, phonons or spin–orbit coupling", "program": "dft", "known_error": "In our tests on 54 crystals with direct gaps over 1.2 eV, it missed the refractive index measured below the gap by 3% on average, while Abbe numbers were about a quarter too high, and absorption near the edge was often only half the measured."}, "notes": ["If p, d or f levels of Te form a band edge, spin–orbit coupling mixes them, which can shrink the spread between polarisations.", "The onsets share the error of HSE06's gap. In our tests on 150 semiconductors to which it gave 1 to 4 eV, HSE06 missed the measured gap by 0.3 eV on average, and was up to about 1 eV too narrow in ionic ones.", "The remaining notes are on the crystal's structure and ground state.", "The gap in r²SCAN+rVV10 is typically 20 to 30% too narrow, by our tests.", "With spin–orbit coupling a gap in r²SCAN+rVV10 is usually too narrow, so it needn't be nearer the real one than the gap without."], "caution": "Some of these results are doubtful; see the notes after them.", "values": {"refractive_index_at_long_wavelengths": 2.09, "electronic_permittivity": 4.36, "refractive_index_at_589_nm": 2.19, "refractive_index_at_589_nm_by_polarisation": {"across c": 2.2, "along c": 2.18}, "birefringence_at_long_wavelengths": 0.01, "birefringence_at_589_nm": 0.018, "abbe_number": 14, "onset_of_direct_absorption_at_1_per_μm_eV": 3.12, "onset_above_band_gap_eV": 0.03, "onset_of_direct_absorption_at_10_per_μm_eV": 4.0, "direct_absorption_at_589_nm_per_μm": 0, "efficiency_of_an_ideal_solar_cell_0.5_μm_thick_by_direct_absorption_percent": 2.9}, "structure": {"cell": {"a": 4.82, "c": 8.09}, "sites": [["Cs", "1a", 0, 0, 0], ["Cs", "1b", 0.5, 0.5, 0.3052], ["Li", "2c", 0.5, 0, 0.6739], ["Te", "1a", 0, 0, 0.49], ["Se", "1b", 0.5, 0.5, 0.8344]], "relaxed_in": "r²SCAN+rVV10", "starting_structure": "a calculated one from the Open Quantum Materials Database"}, "ground_state": {"method": "r²SCAN+rVV10", "program": "dft", "energy_above_hull_meV_per_atom": 14, "magnetic_order": "none"}, "notes_on_the_results": {"notes": ["Every transition is moved up by 0.54 eV, which makes the least direct gap 3.11 eV, as in HSE06. That is also its band gap, to within 0.02 eV.", "The transition across r²SCAN+rVV10's least direct gap, at Z, is allowed: its Kane energy 2|p|²/m is 1.42 eV, as a mean over polarisations (2.1 across c and 0.00 along c). That is summed over the 2 transitions within about 0.03 eV of the lowest.", "Some polarisation reaches 1 per μm at 3.11 eV, and at 3.80 eV all of them do, a spread of 0.68 eV. By axis, it is first reached at 3.11 eV across c and 3.80 eV along c.", "Up to 10 eV, the mean ε₂, smoothed by 0.1 eV, has a peak of 9.8 at 5.8 eV.", "Sunlight (AM1.5G) offers 1.4 mA/cm² above the band gap of 3.09 eV, of which a film 500 nm thick on a mirror, with no reflection at its front, absorbs 1.1. With only the radiative loss of a perfect absorber with that gap, a film's efficiency would be 2.9%.", "Spin–orbit coupling, which is left out, narrows the least direct gap by 0.24 eV, and may move the onsets by as much."]}, "run_times": {"this_property": ["HSE06 single point with band energies (6 atoms, 75 k-points, bands at 4 k-points): 14 s on 16 vCPUs (Intel Xeon).", "r²SCAN+rVV10 single point with independent-particle optics (6 atoms, 96 k-points, 48-point k-mesh for the optics, 62 bands, k·p interpolation between the k-points): 34 s on 4 vCPUs (Intel Xeon).", "r²SCAN+rVV10 single point with independent-particle optics (6 atoms, 96 k-points, 1 k-point for the optics, 15 empty bands): 23 s on 4 vCPUs (Intel Xeon).", "Together these used 7.5 vCPU-minutes."]}}